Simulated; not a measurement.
{"formula": "Ce6PuO12", "space_group": "R-3", "property": "electric field gradients and quadrupole couplings", "method": {"name": "r²SCAN+U (U = 1 eV on Ce and 1 eV on Pu)", "program": "dft", "known_error": "In our tests on 74 crystals, none a known magnet or with a U, 83 quadrupole couplings lay typically 10% from the measured ones, but small ones can be far off, and in four salts with nearly degenerate d orbitals Fe's Mössbauer splittings were mostly 1.6 to 3 times too large."}, "notes": ["The gradients are for atoms at rest. Vzz is the tensor's principal value of largest size. A coupling is the size of eQVzz/h, for the isotope's tabulated quadrupole moment Q (Stone, IAEA, INDC(NDS)-0833, 2021). A site's number counts its element's sites in the structure's order.", "Spin–orbit coupling is left out, which can move the gradients at and beside Ce and Pu. In our tests it moved some heavy elements' by next to nothing, and Bi's in Bi₂Se₃ by over half.", "The gradients are those of the magnetic state, whose order, uneven filling of the orbitals or slight distortion can give a site a gradient or an asymmetry that the structure's symmetry forbids. Where it makes a site's atoms differ, the largest is given. An NQR line leaves out the hyperfine field of that order, which would split it.", "The remaining notes are on the crystal's structure and ground state.", "r²SCAN+U can choose the wrong magnetic order, or give one to a crystal that really has none."], "caution": "Some of these results are doubtful; see the notes after them.", "structure": {"cell": {"a": 10.344, "c": 9.611}, "sites": [["Ce", "18f", 0.0466, 0.2549, 0.6529], ["Pu", "3a", 0, 0, 0], ["O", "18f", 0.035, 0.2209, 0.3982], ["O", "18f", 0.0384, 0.2095, 0.8946]], "relaxed_in": "r²SCAN+U (U = 1 eV on Ce and 1 eV on Pu)", "starting_structure": "a calculated one from the Alexandria database"}, "values": {"sites": {"Ce": {"Vzz_1e21_V_per_m2": null}, "Pu": {"Vzz_1e21_V_per_m2": null}, "O1": {"Vzz_1e21_V_per_m2": 1.56, "asymmetry": 0.47, "Vzz_axis": "at 84° to its shortest bond (to Ce)", "isotope": "17O", "quadrupole_coupling_size_MHz": 0.968, "highest_NQR_line_MHz": 0.279}, "O2": {"Vzz_1e21_V_per_m2": -0.68, "asymmetry": 0.99, "isotope": "17O", "quadrupole_coupling_size_MHz": 0.418, "highest_NQR_line_MHz": 0.111}}}, "ground_state": {"method": "r²SCAN+U", "program": "dft", "energy_above_hull_meV_per_atom": 0, "magnetic_order": "ferromagnetic", "kind_of_order_is_decided_in_this_method": false}, "notes_on_the_results": {"notes": ["In 10²¹ V/m², Vzz comes out as −9.25 (asymmetry 0.78) at Ce and +78.6 (asymmetry 0.00) at Pu. That isn't given as a value, since the f shell may be partly filled, and this calculation can't be relied on for which of its orbitals are filled.", "By Löwdin's projections, O1's p orbital along the axis of Vzz holds 1.63 electrons, and the two across it 1.64 each on average; O2's p orbital along the axis of Vzz holds 1.63 electrons, and the two across it 1.63 each on average. These counts move charge from anions to cations, so they compare only between sites with like neighbours, and to about 0.03 electron. In our tests an imbalance of under 0.2 electron followed the gradient poorly.", "Where the asymmetry is near 1, Vzz's sign and axis say little.", "The remaining notes are on the crystal's structure and ground state.", "One compound that might be among its lowest competing phases, Ce₁₆O₂₇ (from the Materials Project, space group P1, with 86 atoms in its primitive cell), went uncalculated, so the energy above the hull may be too low.", "The ground state's moments on plutonium are the spins alone, without the orbital moments that spin–orbit coupling brings. The real moments on plutonium, and their order, may be quite different, or they may vanish.", "The magnetic order is undecided, since the lowest states are too close to rank with confidence.", "The electrons with a U may settle in several states, and this is the lowest that a search found in this cell.", "The ground state's Fermi level lies less than 0.1 eV below a gap of about 0.6 eV, with 2 holes between them for every 19 atoms.", "The crystal comes out as a metal with its U, which suits insulators: a U favours moments, and an order of charges or orbitals that would open a gap can be missed."]}, "run_times": {"this_property": ["r²SCAN+U single point with electric field gradients, 2 runs (19 atoms, spin-polarised): 2.9 min (320 k-points) and 5.6 min (800 k-points) on 16 vCPUs (Intel Xeon).", "r²SCAN+U single point (19 atoms, 320 k-points, spin-polarised): 3.4 min on 16 vCPUs (Intel Xeon).", "Together these used 3.2 vCPU-hours."]}}